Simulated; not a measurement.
{"material": "amorphous SiO₂/largely crystalline HfO₂ with an oxide layer of 50% Dy and 50% Ga", "family": "dipole layers between amorphous silica and largely crystalline hafnia", "design": {"dopant": "Ga", "codopant": "Dy", "share": 50}, "added_cations_1e14_per_cm2": {"Dy": 3.63, "Ga": 3.63}, "method": "Learned potentials made this structure. NEP89 quenched the two films, and PET-MAD relaxed them, and then, with every mass set to 25 u, melted the middle of the stack at 5000 K, held it at 3200 K for 4.5 ps, cooled it to 1400 K in 9 ps and then to 100 K, and relaxed it. r²SCAN in our DFT code at 500 eV (PAW, Γ point, dipole correction) then relaxed it for up to 12 steps, towards 0.12 eV/Å. Atoms tagged 0 stayed where the potentials put them, and those tagged 2 moved as one body. The undoped stacks' and crystalline oxides' values were calculated beforehand in our DFT code, with the same PAW files. A threshold shift is the vacuum step of a blank, which is the same stack with a layer of HfO₂, less this stack's. The learned potential is poor for open 4f shells, so it melted Y in place of Dy, and only the DFT relaxation tells the two apart. There Dy is trivalent, with its 4f electrons held in the core, so their levels are left out of the gap.", "check_against_measurements": "This method missed its check: for six elements, differences between mean shifts were 0.32 V off, where 0.25 was allowed and predicting no change gives 0.44. That supports a large change's direction, and not its size. The other quantities are unchecked. Measured with Dy alone, in other stacks: about −0.25 V from a 1 nm cap, of which an unknown share reached the interface (Van Elshocht et al., Journal of Vacuum Science and Technology B 27, 209, 2009). No measured shift was compared for Ga.", "limits": "There is no silicon channel, gate metal or fixed charge, and the layer was put at the interface by hand. The potentials have no explicit long-range electrostatics. PET-MAD's energies favour large dipoles more than r²SCAN's do, so it probably exaggerates differences between layers. The slab's free faces can set its gap. The melt's height is fixed by an assumed volume for each oxide, which the added thickness mostly repeats.", "note": "This is one small glass. Its step scatters from glass to glass by 0.6 to 1.2 V, depending on the layer, so only the mean of many is a prediction. A state's shares are as our DFT code divides it among the atoms, and another division would give other shares.", "caution": "Some of these results are doubtful; see the notes after them.", "zero_of_the_shifts": "The blank only adds HfO₂ to HfO₂, which should shift nothing, yet its vacuum step lies 0.26 ± 0.05 V from that of the stack with no layer, for an unknown cause. So the zero of these shifts is unsure by about that much, and those from the blank were mostly more negative than the measured ones. This layer's mean shift is negative from the blank and positive from the stack with no layer, so the calculation doesn't show which way it moves a threshold.", "threshold_shift_of_all_cells_V": {"mean": -0.204, "standard_error": 0.069, "cells": 127, "mean_from_the_stack_with_no_layer": 0.061}, "r2SCAN": {"vacuum_step_hafnia_less_silica_eV": -0.762, "slab_gap_eV": 4.295, "highest_filled_state_shares": {"O": 0.96, "Si": 0.0, "Hf": 0.02, "Ga": 0.01, "Dy": 0.01}, "lowest_empty_state_shares": {"O": 0.5, "Si": 0.02, "Hf": 0.39, "Ga": 0.07, "Dy": 0.01}, "threshold_shift_V": -0.189, "largest_force_left_eV_per_angstrom": 0.095, "dopants": {"Dy": {"effective_coordination_number": 6.09, "oxygen_bond_angstrom": 2.303, "share_of_its_oxygens_on_Si": 0.32, "share_of_its_oxygens_on_Hf": 0.68}, "Ga": {"effective_coordination_number": 4.35, "oxygen_bond_angstrom": 1.875, "share_of_its_oxygens_on_Si": 0.25, "share_of_its_oxygens_on_Hf": 0.69}}, "Si_O_Si_bridges": 44, "oxygens_on_one_Si": 8, "O_O_bonds": 0}, "structure_from_the_learned_potentials": {"cell_angstrom": [10.5, 10.5, 29.0], "elements": "O O O O Si O O Si O O O Si O O Si O O Si O O O O O O O O O O Si O Si O Si O O Si O Si O O O O Si O Si O O Si O O Si Si Si O O Si O O O O O Si Si O Si Si O Si Si Si O O O O O O O O O O Hf Hf Hf Hf Hf O Hf O O Hf Hf O O O O O O O O Hf O O O Hf Hf O Hf O O Hf Hf O Hf O O Hf O O O O O O Hf O O Hf Hf Hf O O Hf Hf Hf O Hf O O O O O O O O O O Ga O O O Ga O Ga Dy O Dy Ga O O Dy O O Dy O O", "tags": "01000010101100001000110010110110011101110110101010101000111111100011011021212121222121112212122222112212122111122221211112211211211122221111122111111111111111111111", "positions_angstrom": [[1.927, 1.31, 7.705], [0.718, 0.143, 17.848], [3.949, 4.829, 5.934], [0.362, 1.265, 5.584], [1.901, 1.433, 6.072], [4.692, 8.739, 5.45], [6.034, 7.045, 11.777], [2.369, 4.428, 6.064], [10.03, 3.29, 11.75], [0.579, 6.617, 7.508], [1.557, 8.908, 11.755], [2.987, 5.097, 12.231], [9.398, 4.539, 7.285], [5.057, 4.369, 8.134], [8.849, 8.543, 6.129], [2.846, 0.21, 5.558], [0.885, 1.037, 12.283], [0.757, 1.27, 8.821], [10.086, 7.746, 5.408], [2.122, 8.178, 5.929], [9.365, 8.701, 10.827], [8.451, 6.008, 11.838], [7.41, 8.107, 5.496], [7.438, 3.297, 8.51], [5.496, 2.842, 10.392], [5.612, 6.641, 6.743], [4.734, 7.883, 9.563], [2.992, 0.466, 10.945], [5.364, 5.053, 6.704], [10.419, 6.653, 13.361], [5.352, 2.783, 12.031], [6.166, 9.104, 7.568], [8.04, 3.655, 7.033], [1.859, 4.437, 11.319], [0.007, 5.015, 9.618], [8.509, 8.503, 9.259], [9.86, 1.13, 8.017], [9.958, 1.799, 12.454], [5.054, 1.176, 12.223], [0.91, 2.602, 9.684], [2.357, 2.89, 5.51], [7.85, 9.948, 9.603], [7.214, 6.325, 10.894], [6.804, 4.389, 6.222], [0.547, 3.844, 10.627], [1.598, 4.3, 7.519], [4.457, 9.015, 11.954], [5.981, 8.136, 6.26], [7.141, 9.535, 12.243], [1.528, 5.65, 5.309], [4.498, 0.03, 11.231], [9.491, 1.085, 6.43], [6.115, 3.852, 9.285], [8.904, 10.156, 5.978], [3.611, 9.394, 7.756], [0.962, 7.053, 5.99], [4.132, 3.877, 12.479], [8.045, 7.29, 14.12], [7.63, 7.218, 9.624], [0.766, 0.004, 9.811], [6.531, 5.061, 10.241], [8.237, 10.013, 11.234], [4.611, 7.574, 11.143], [8.875, 8.168, 7.704], [4.966, 9.235, 8.647], [0.256, 5.11, 8.023], [3.557, 6.4, 11.427], [8.849, 6.06, 13.426], [3.306, 9.262, 6.156], [1.518, 10.434, 11.255], [5.18, 10.399, 9.754], [8.444, 2.309, 6.21], [2.604, 6.544, 23.629], [2.517, 0.132, 19.994], [2.6, 1.295, 23.632], [7.458, 9.463, 15.404], [6.102, 8.984, 23.688], [6.5, 2.531, 18.755], [4.349, 1.334, 21.678], [5.01, 6.613, 14.728], [9.603, 5.173, 22.158], [4.352, 2.588, 23.262], [0.853, 7.836, 23.259], [9.581, 3.979, 18.17], [7.851, 7.837, 23.259], [9.93, 9.472, 13.587], [0.674, 6.542, 19.593], [9.638, 10.491, 20.001], [7.851, 1.337, 21.677], [0.852, 2.586, 23.26], [0.881, 1.368, 19.458], [2.603, 8.985, 23.691], [0.738, 5.275, 18.02], [0.854, 4.058, 21.871], [0.848, 1.336, 21.676], [2.602, 3.736, 23.689], [9.601, 6.541, 23.63], [7.849, 6.587, 21.675], [5.518, 6.145, 17.703], [4.354, 7.298, 16.483], [6.1, 6.543, 23.629], [9.602, 3.732, 23.683], [0.726, 2.73, 17.66], [2.604, 10.423, 22.163], [0.434, 2.77, 15.604], [6.102, 1.294, 23.632], [6.102, 5.173, 22.158], [6.051, 0.369, 20.101], [3.971, 7.88, 18.639], [9.778, 9.18, 18.191], [4.564, 1.781, 19.429], [7.852, 9.31, 21.872], [6.102, 10.423, 22.162], [9.603, 8.981, 23.683], [6.103, 3.735, 23.686], [7.841, 1.173, 19.557], [4.35, 6.584, 21.672], [1.046, 8.278, 18.842], [7.885, 5.03, 18.131], [2.576, 2.566, 19.32], [6.232, 5.545, 20.113], [4.352, 4.058, 21.872], [4.352, 7.835, 23.26], [9.455, 2.508, 19.489], [4.422, 3.966, 18.545], [7.852, 2.588, 23.26], [6.297, 0.049, 16.664], [7.575, 3.077, 14.869], [4.352, 9.308, 21.873], [2.525, 5.546, 19.938], [2.445, 3.947, 17.732], [4.422, 6.156, 19.446], [9.604, 10.423, 22.16], [0.856, 9.309, 21.873], [2.602, 5.173, 22.159], [7.852, 4.059, 21.87], [9.11, 7.554, 19.207], [6.485, 3.17, 13.084], [4.508, 0.635, 17.836], [9.604, 5.212, 20.064], [6.506, 1.466, 15.431], [9.602, 1.291, 23.632], [0.851, 6.584, 21.675], [0.404, 4.606, 15.502], [9.663, 2.069, 14.03], [7.949, 6.193, 19.676], [8.545, 4.707, 14.155], [2.52, 8.129, 16.236], [2.566, 5.485, 13.72], [9.03, 8.741, 14.951], [5.06, 9.126, 15.947], [0.001, 8.262, 12.392], [2.73, 9.569, 18.0], [8.872, 0.948, 11.592], [4.237, 4.465, 14.896], [6.186, 4.299, 17.789], [7.945, 10.379, 17.962], [2.578, 2.994, 15.921], [6.145, 8.432, 13.918], [10.011, 8.196, 16.392], [3.112, 5.535, 16.533], [1.228, 6.59, 15.421], [8.977, 2.966, 16.46], [6.161, 4.031, 15.944]]}, "structure_after_r2SCAN": {"cell_angstrom": [10.5, 10.5, 29.0], "elements": "O O O O Si O O Si O O O Si O O Si O O Si O O O O O O O O O O Si O Si O Si O O Si O Si O O O O Si O Si O O Si O O Si Si Si O O Si O O O O O Si Si O Si Si O Si Si Si O O O O O O O O O O Hf Hf Hf Hf Hf O Hf O O Hf Hf O O O O O O O O Hf O O O Hf Hf O Hf O O Hf Hf O Hf O O Hf O O O O O O Hf O O Hf Hf Hf O O Hf Hf Hf O Hf O O O O O O O O O O Ga O O O Ga O Ga Dy O Dy Ga O O Dy O O Dy O O", "tags": "01000010101100001000110010110110011101110110101010101000111111100011011021212121222121112212122222112212122111122221211112211211211122221111122111111111111111111111", "positions_angstrom": [[1.927, 1.31, 7.705], [0.851, 0.277, 17.443], [3.949, 4.829, 5.934], [0.362, 1.265, 5.584], [1.901, 1.433, 6.072], [4.692, 8.739, 5.45], [6.076, 7.06, 11.714], [2.369, 4.428, 6.064], [10.077, 3.294, 11.743], [0.579, 6.617, 7.508], [1.622, 8.9, 11.709], [3.042, 5.072, 12.166], [9.398, 4.539, 7.285], [5.057, 4.369, 8.134], [8.849, 8.543, 6.129], [2.846, 0.21, 5.558], [0.952, 1.042, 12.246], [0.757, 1.27, 8.821], [10.086, 7.746, 5.408], [2.122, 8.178, 5.929], [9.382, 8.659, 10.724], [8.494, 5.942, 11.705], [7.41, 8.107, 5.496], [7.438, 3.297, 8.51], [5.498, 2.771, 10.325], [5.612, 6.641, 6.743], [4.736, 7.872, 9.526], [3.046, 0.47, 10.921], [5.364, 5.053, 6.704], [10.474, 6.639, 13.231], [5.405, 2.755, 11.964], [6.166, 9.104, 7.568], [8.04, 3.655, 7.033], [1.918, 4.414, 11.252], [0.019, 5.024, 9.616], [8.484, 8.488, 9.238], [9.86, 1.13, 8.017], [10.006, 1.777, 12.383], [5.084, 1.165, 12.222], [0.906, 2.607, 9.663], [2.357, 2.89, 5.51], [7.862, 9.948, 9.556], [7.22, 6.293, 10.828], [6.804, 4.389, 6.222], [0.574, 3.85, 10.61], [1.598, 4.3, 7.519], [4.475, 8.995, 11.919], [5.981, 8.136, 6.26], [7.126, 9.609, 12.13], [1.528, 5.65, 5.309], [4.547, 0.02, 11.22], [9.491, 1.085, 6.43], [6.106, 3.827, 9.268], [8.904, 10.156, 5.978], [3.611, 9.394, 7.756], [0.962, 7.053, 5.99], [4.193, 3.853, 12.408], [8.083, 7.282, 13.919], [7.6, 7.188, 9.552], [0.808, -0.004, 9.794], [6.472, 5.031, 10.246], [8.294, 10.021, 11.176], [4.634, 7.559, 11.102], [8.875, 8.168, 7.704], [4.966, 9.235, 8.647], [0.256, 5.11, 8.023], [3.601, 6.369, 11.352], [8.908, 6.044, 13.283], [3.306, 9.262, 6.156], [1.579, 10.429, 11.225], [5.209, 10.395, 9.74], [8.444, 2.309, 6.21], [2.758, 6.586, 23.281], [2.628, 0.147, 19.647], [2.754, 1.337, 23.284], [7.489, 9.361, 15.278], [6.255, 9.026, 23.34], [6.672, 2.632, 18.504], [4.502, 1.376, 21.33], [5.087, 6.599, 14.506], [9.756, 5.215, 21.81], [4.506, 2.629, 22.914], [1.007, 7.878, 22.911], [9.704, 4.061, 17.901], [8.004, 7.879, 22.911], [9.82, 9.497, 13.289], [0.803, 6.661, 19.235], [9.816, 10.556, 19.658], [8.005, 1.379, 21.329], [1.006, 2.628, 22.912], [1.039, 1.424, 19.161], [2.756, 9.026, 23.343], [0.808, 5.461, 17.6], [1.007, 4.1, 21.523], [1.002, 1.377, 21.328], [2.756, 3.778, 23.341], [9.754, 6.583, 23.282], [8.003, 6.628, 21.327], [5.637, 6.213, 17.41], [4.402, 7.327, 16.214], [6.254, 6.585, 23.282], [9.756, 3.774, 23.335], [0.886, 2.862, 17.529], [2.758, 10.465, 21.815], [0.606, 2.625, 15.487], [6.255, 1.336, 23.284], [6.255, 5.215, 21.811], [6.216, 0.411, 19.753], [4.071, 7.954, 18.35], [9.925, 9.283, 17.864], [4.735, 1.864, 19.142], [8.005, 9.352, 21.524], [6.256, 10.465, 21.814], [9.756, 9.023, 23.335], [6.256, 3.777, 23.338], [8.007, 1.256, 19.233], [4.503, 6.626, 21.325], [1.18, 8.409, 18.525], [8.041, 5.158, 17.788], [2.747, 2.619, 19.133], [6.389, 5.606, 19.764], [4.505, 4.099, 21.524], [4.505, 7.877, 22.912], [9.593, 2.595, 19.24], [4.579, 4.009, 18.292], [8.006, 2.629, 22.912], [6.375, 0.057, 16.456], [7.72, 3.045, 14.713], [4.506, 9.35, 21.525], [2.639, 5.571, 19.532], [2.594, 4.026, 17.577], [4.552, 6.242, 19.144], [9.757, 10.464, 21.812], [1.009, 9.351, 21.525], [2.756, 5.214, 21.811], [8.005, 4.101, 21.523], [9.276, 7.65, 18.906], [6.59, 3.17, 12.939], [4.623, 0.725, 17.555], [9.764, 5.297, 19.724], [6.644, 1.418, 15.193], [9.756, 1.332, 23.284], [1.005, 6.626, 21.327], [0.551, 4.416, 15.192], [9.693, 1.985, 13.956], [8.098, 6.295, 19.338], [8.643, 4.716, 14.063], [2.564, 8.108, 15.967], [2.634, 5.469, 13.645], [9.061, 8.729, 14.722], [5.054, 9.19, 15.723], [0.051, 8.225, 12.252], [2.873, 9.658, 17.621], [8.947, 0.967, 11.46], [4.344, 4.417, 14.767], [6.339, 4.399, 17.556], [8.101, 10.448, 17.659], [2.76, 2.972, 15.808], [6.175, 8.433, 13.765], [10.121, 8.226, 16.107], [3.224, 5.556, 16.349], [1.254, 6.492, 15.34], [9.11, 2.904, 16.313], [6.286, 3.999, 15.751]]}, "notes_on_the_results": {"known_limit": "Where our DFT code holds a lanthanide's 4f shell in the core, it uses pslibrary's PAW files with an added f projector. That projector was set by agreement with VASP, so a repeat in VASP isn't wholly independent. "}, "run_times": ["melt and quench of 2 cells with the learned potential PET-MAD, 64 runs (164 atoms): 2,379 to 7,115 s each on 4 vCPUs (AMD EPYC, Intel Xeon).", "r²SCAN relaxation in our DFT code, 128 runs (164 atoms): 133 to 1,207 s each on 16 vCPUs (AMD EPYC, Intel Xeon).", "HSE06 single point in our DFT code, 4 runs (164 atoms): 446 to 975 s each on 16 vCPUs (AMD EPYC, Intel Xeon)."]}